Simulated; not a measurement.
{"formula": "LaBiCu2O2Se2", "space_group": "P4mm", "property": "point defect", "of": {"defect": "N on Se's site", "site": ["Se", "1a", 0, 0, 0.4843]}, "method": {"name": "HSE06 supercell at one k-point, with the atoms held where r²SCAN left them after a search in PBEsol, and corrected for its size", "program": "VASP 6.6.1, with our DFT code for the band gap and the permittivities, and pydefect 0.10.1 for the correction"}, "notes": ["Only the nearest neighbours are listed, so longer bonds may be left out.", "The remaining notes are on the crystal's structure and ground state.", "r²SCAN binds monovalent Cu in oxides too weakly against divalent Cu and the metal, by about 0.1 eV for each Cu atom in our test against measurement. So it makes Cu₂O unstable against CuO and Cu, though the real one is stable.", "The ground state's two gaps alone don't show whether spin–orbit coupling has inverted the bands.", "r²SCAN puts Cu's and Ag's filled d levels too high, so such a compound's gap is typically 0.6 to 1.1 eV too narrow, and can close.", "With spin–orbit coupling a gap in r²SCAN is usually too narrow, unless the bands are inverted, so it needn't be nearer the real one than the gap without."], "caution": "Some of these results are doubtful; see the notes after them.", "values": {"host_band_gap_eV": 1.01, "stable_charges": [0, -1], "transition_levels": [{"charges": "0/-1", "above_valence_band_eV": 0.37, "below_conduction_band_eV": 0.64}]}, "structure": {"cell": {"a": 3.994, "c": 8.902}, "sites": [["La", "1a", 0, 0, 0], ["Bi", "1b", 0.5, 0.5, 0.2795], ["Cu", "2c", 0.5, 0, 0.6483], ["O", "2c", 0.5, 0, 0.1498], ["Se", "1a", 0, 0, 0.4843], ["Se", "1b", 0.5, 0.5, 0.8223]], "relaxed_in": "r²SCAN", "starting_structure": "a calculated one from the Open Quantum Materials Database"}, "ground_state": {"method": "r²SCAN", "program": "our DFT code", "energy_above_hull_meV_per_atom": 8, "magnetic_order": "none"}, "notes_on_the_results": {"notes": ["Charges from +1 to −1 were calculated, in a supercell of 64 atoms whose images lie 11.3 Å apart. There, at one mean-value k-point, away from Γ, VASP relaxed ten defect structures with PBEsol, and then, with r²SCAN, the best at each charge that the defect held. A relaxation stops, often at its first step in the second functional, once it is predicted to gain under 4 meV more in the first or 8 meV in the second, and that gain is counted. One that runs out of steps may have up to 50 meV left. The size correction (after Kumagai and Oba) uses a static permittivity of 23 to 63 by axis, from our DFT code's perturbation theory with r²SCAN. That functional gives this crystal a direct gap of only 0.48 eV, so the permittivity is a rough one, from a coarse k-mesh that avoids the points of high symmetry. Of two sites it is on the one that is lowest at a charge of −1, by 0.19 eV in PBEsol. Its other charges were started only there, and on another site its levels may differ.", "VASP then ran HSE06 on three of the defect's structures and on the perfect cell, with the atoms held. Those are the states that were stable in r²SCAN or might become so, and the hybrid hasn't tested any other charge. The valence-band top is the perfect cell's highest level, moved by r²SCAN's step from its k-point to the true top, and the gap of 1.0 eV is HSE06's by our DFT code. These values leave out spin–orbit coupling, which narrows the ground state's gap by 0.22 eV.", "As the Fermi level rises through the gap, the defect's charge goes from 0 to −1. (0/−1) lies 0.37 eV above the valence-band top and 0.64 eV below the conduction-band bottom. No positive state was found to be stable in the gap (though the crossing (+1/0) lies only 0.13 eV inside the valence band).", "Counting from the valence-band top, the study from r²SCAN's energies, in the same gap, has (+1/0) at 0.35 eV; (0/−1) at 0.63 eV.", "At a charge of −1, it has 3 Cu at 1.85 to 2.05 Å and 1 Bi at 2.21 Å, where Se had 4 Cu at 2.47 Å (of which 1 Cu is now 3.24 Å away), and lies 0.6 Å off the site, and one Cu atom has moved 1.4 Å towards the defect's site. At a charge of 0, with one unpaired electron and 44% of the atoms' spin on one N, it has 4 Cu at 1.84 to 1.93 Å, where Se had 4 Cu at 2.47 Å, and lies 0.7 Å off the site, and 2 Cu atoms have moved 0.9 to 1.0 Å off their sites."], "on_the_method": {"known_error": "Only two deep acceptors' levels were checked, which were 0.06 and 0.13 eV deeper than measured."}}, "run_times": {"this_property": ["Our DFT code, r²SCAN single point, 2 runs (8 atoms): 7 s (64 k-points) and 7 s (294 k-points) on 4 vCPUs (AMD EPYC).", "Our DFT code, HSE06 single point with band energies (8 atoms, 147 k-points, bands at 1 k-point): 56 s on 16 vCPUs (AMD EPYC).", "Our DFT code, r²SCAN single point with band energies (8 atoms, 128 k-points, bands at 4 k-points): 9 s on 4 vCPUs (AMD EPYC).", "Our DFT code, r²SCAN DFPT permittivity and Born charges with their ground state (8 atoms, 64 k-points): 4.7 min on 4 vCPUs (AMD EPYC).", "Our DFT code, r²SCAN DFPT Γ-point phonons with their ground state (8 atoms, 64 k-points): 21 min on 4 vCPUs (AMD EPYC).", "pydefect, finite-size charge corrections, 10 runs: 2 to 3 s each on 4 vCPUs, summing to 22 s.", "Its runs, timed or not, include those on the perfect crystal, and the semilocal search for the defect's structures."]}}